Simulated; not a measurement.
{"material": "RuAl on AlSb(001)", "family": "semiconductors under one contact", "design": {"semiconductor": "AlSb", "face": "(001)", "contact": "RuAl"}, "name": "RuAl on AlSb(001)", "semiconductor": "AlSb", "semiconductor_face": "(001)", "contact": "RuAl", "contact_structure": "CsCl type", "contact_space_group": "Pm-3m", "spin": "none, so any magnetic order is left out", "terminating_element": null, "segregated_element": null, "method": "Periodic cells of alternating semiconductor and contact, each with two interfaces and its own orientation of the contact, which takes the strain. The learned potential PET-MAD chose each cell's endings and arrangement. Our DFT code then relaxed all but the semiconductor's middle in r²SCAN (PAW, 480 eV). A barrier joins r²SCAN's Fermi level to the bulk's HSE06 band edges through the electrostatic potential in that middle, with spin–orbit coupling in the valence edge. It and the interface energy are means of the cell's two interfaces. The interface energy is against the bulk semiconductor and the strained contact, whose strain energy is the learned potential's, at the chemical potentials given, which are in the middle of any range that is left free, and against the pure element for any added atoms. That with no reservoir has each cell at the potentials that favour it least, of those that the two crystals allow. A relaxation has settled once its forces are under 0.12 eV/Å and the next step promises under 0.03 eV, or once they are under 0.35 eV/Å and two steps have gained under 0.03 eV.", "check_against_measurements": {"summary": "The calculated electron barriers were compared with 84 published values, for cleanly laid metals and a few silicides on 16 semiconductors, and their difference between two semiconductors under one contact was 0.42 eV off (root mean square), or 0.38 eV without two partly finished cases. Diamond, SiC, GaN and ZnO were then set aside, as their barriers had been 0.6 to 1.2 eV off in separate checks of changing the contact, and on the other eleven it was 0.30 eV off, against 0.58 eV for predicting none, with barriers that were 0.16 eV too low on average, and nearly 0.4 eV on ZnS, ZnTe and CdTe. The difference between two contacts on one III–V crystal was worse than predicting none, and so was that between two nitrides or other such compounds on Si or Ge. On Ge, counting a later comparison, six of the seven contacts that were calculated under 0.35 eV measure 0.49 to 0.60. The ordered alloys, InAs, GaSb, AlSb, AlP, BP, BAs, BeTe, CdSe, the polar faces of CdS, compound contacts on any of these but Si and Ge, hole barriers, interface energies and the effect of changing the face are unchecked.", "properties": {"electron barrier": {"bar": "missed, with an error in a change of 0.42 eV, against a bar of 0.40 and 1.50 for predicting no change, once two partly finished cases are counted", "least_change_taken_as_resolved": "0.45 eV"}}, "failed": {"a barrier's change between two contacts on one III–V crystal": "an error in a change of 0.22 eV, against a bar of 0.40 and 0.17 for predicting no change", "a barrier's change between two nitrides or other such compounds on Si or Ge": "an error in a change of 0.36 eV, against a bar of 0.40 and 0.26 for predicting no change"}}, "notes": ["every interface is clean and at 0 K; the search lets the outer 3 to 4 Å of each crystal mix, which for a reactive metal can take up most or all of the contact, as that may be only 11 Å thick", "the search is short and can miss the lowest arrangement, and the barriers have no image lowering or band bending", "the k-mesh is shifted to leave out the zone's centre, so states at a band's very edge aren't sampled; a negative barrier means that the Fermi level lies in the band, and its size is rough", "VASP supplied the band edges' small steps from the k-mesh to the true extrema, and the spin–orbit shift"], "electron_barrier_eV": 1.1, "hole_barrier_eV": 0.48, "hse06_band_gap_eV": 1.57, "interface_energy_J_per_m2": 0.71, "interface_energy_with_no_reservoir_J_per_m2": 0.86, "values_are": "means over the cells", "cells_without_a_result": 0, "barrier_standard_error_eV": 0.07, "barrier_standard_error_is": "from the 0.14 eV by which such a contact's cells usually scatter", "chemical_potentials_against_the_elements_eV": {"Al": -0.27, "Sb": -0.27, "Ru": -1.16}, "cells": [{"contact_face": "(100)", "contact_strains_percent": [3.6, 3.6], "area_angstrom2": 38.2, "formula": "Al36Ru16Sb16", "electron_barrier_eV": 1.22, "hole_barrier_eV": 0.35, "interface_energy_J_per_m2": 0.46, "k_mesh": [4, 4, 1], "largest_force_eV_per_angstrom": 0.1, "relaxation_settled": true, "thickest_mixed_layer_angstrom": 0.0, "contact_atoms": 36, "contact_atoms_over_3.6_angstrom_from_the_semiconductors": 26, "structure_from_the_learned_potential": {"lattice_angstrom": [[4.37, 4.37, 0.0], [-4.37, 4.37, 0.0], [-2.187, -2.171, 38.619]], "species": ["Al", "Al", "Al", "Al", "Ru", "Ru", "Ru", "Ru", "Al", "Al", "Al", "Al", "Al", "Sb", "Sb", "Al", "Al", "Sb", "Sb", "Al", "Al", "Sb", "Sb", "Al", "Al", "Sb", "Sb", "Al", "Al", "Sb", "Sb", "Al", "Al", "Sb", "Sb", "Al", "Al", "Sb", "Sb", "Al", "Al", "Sb", "Sb", "Al", "Al", "Al", "Al", "Al", "Ru", "Ru", "Ru", "Ru", "Al", "Al", "Al", "Al", "Ru", "Ru", "Ru", "Ru", "Al", "Al", "Al", "Al", "Ru", "Ru", "Ru", "Ru"], "cartesian_positions_angstrom": [[-0.041, 2.186, -15.68], [0.039, 6.549, -15.681], [2.18, 4.411, -15.661], [-2.183, 4.324, -15.661], [-2.186, 6.553, -14.267], [4.367, 4.367, -14.159], [-0.002, 4.366, -14.158], [2.182, 6.554, -13.871], [-0.112, 6.552, -12.947], [0.11, 2.181, -12.944], [-2.188, 4.524, -12.83], [2.183, 4.217, -12.83], [2.194, 6.557, -11.287], [-2.19, 4.537, -10.045], [2.184, 4.208, -10.043], [-0.004, 4.372, -8.518], [-4.375, 4.372, -8.514], [-0.011, 2.188, -6.955], [0.012, 6.556, -6.954], [-2.185, 2.185, -5.408], [2.185, 2.185, -5.408], [-2.185, 4.37, -3.863], [2.185, 4.37, -3.863], [0.0, 0.0, -2.318], [0.0, 4.37, -2.318], [0.0, 2.185, -0.772], [0.0, 6.555, -0.772], [2.185, 6.555, 0.772], [2.185, 2.185, 0.772], [-2.185, 4.37, 2.318], [2.185, 4.37, 2.318], [0.0, 0.0, 3.863], [0.0, 4.37, 3.863], [0.0, 2.185, 5.408], [0.0, 6.555, 5.408], [-2.185, 2.184, 6.943], [2.184, 2.184, 6.963], [-2.185, 4.351, 8.498], [2.184, 4.386, 8.497], [-0.003, 8.736, 10.058], [-0.0, 4.365, 10.059], [-0.161, 6.551, 11.585], [0.174, 2.181, 11.589], [-2.182, 2.198, 12.831], [-0.153, 6.565, 14.371], [0.155, 2.192, 14.374], [-2.186, 4.491, 14.491], [2.185, 4.269, 14.495], [-2.185, 2.194, 15.416], [0.001, 4.377, 15.703], [-0.001, 0.008, 15.707], [2.186, 2.192, 15.813], [0.044, 6.56, 17.206], [-0.043, 2.198, 17.207], [-2.181, 4.339, 17.226], [2.181, 4.42, 17.228], [-0.001, 4.379, 18.638], [2.184, 2.195, 18.643], [-2.186, 2.194, 18.602], [-0.0, 0.009, 18.622], [-0.003, 6.566, 20.082], [2.184, 4.379, 20.083], [-2.188, 4.382, 20.083], [-0.0, 2.194, 20.083], [-0.002, 4.381, 21.564], [2.183, 2.196, 21.544], [-2.187, 2.195, 21.528], [-0.002, 0.01, 21.523]]}, "structure_relaxed_in_r2scan": {"lattice_angstrom": [[4.37, 4.37, 0.0], [-4.37, 4.37, 0.0], [-2.184, -2.179, 38.626]], "species": ["Al", "Al", "Al", "Al", "Ru", "Ru", "Ru", "Ru", "Al", "Al", "Al", "Al", "Al", "Sb", "Sb", "Al", "Al", "Sb", "Sb", "Al", "Al", "Sb", "Sb", "Al", "Al", "Sb", "Sb", "Al", "Al", "Sb", "Sb", "Al", "Al", "Sb", "Sb", "Al", "Al", "Sb", "Sb", "Al", "Al", "Sb", "Sb", "Al", "Al", "Al", "Al", "Al", "Ru", "Ru", "Ru", "Ru", "Al", "Al", "Al", "Al", "Ru", "Ru", "Ru", "Ru", "Al", "Al", "Al", "Al", "Ru", "Ru", "Ru", "Ru"], "cartesian_positions_angstrom": [[-0.062, 2.172, -15.671], [0.059, 6.566, -15.671], [2.196, 4.439, -15.629], [-2.198, 4.299, -15.629], [-2.186, 6.554, -14.294], [4.369, 4.369, -14.112], [-0.001, 4.369, -14.138], [2.184, 6.554, -13.786], [-0.137, 6.545, -12.972], [0.134, 2.192, -12.972], [-2.18, 4.542, -12.807], [2.176, 4.196, -12.806], [2.185, 6.555, -11.277], [-2.182, 4.516, -10.017], [2.182, 4.225, -10.017], [-0.001, 4.371, -8.484], [-4.37, 4.37, -8.49], [-0.01, 2.184, -6.942], [0.01, 6.557, -6.942], [-2.185, 2.185, -5.408], [2.185, 2.185, -5.408], [-2.185, 4.37, -3.863], [2.185, 4.37, -3.863], [0.0, 0.0, -2.318], [0.0, 4.37, -2.318], [0.0, 2.185, -0.772], [0.0, 6.555, -0.772], [2.185, 6.555, 0.772], [2.185, 2.185, 0.772], [-2.185, 4.37, 2.318], [2.185, 4.37, 2.318], [0.0, 0.0, 3.863], [0.0, 4.37, 3.863], [0.0, 2.185, 5.408], [0.0, 6.555, 5.408], [-2.185, 2.185, 6.936], [2.185, 2.185, 6.955], [-2.187, 4.356, 8.482], [2.186, 4.385, 8.481], [-0.001, 8.739, 10.03], [0.0, 4.369, 10.025], [-0.144, 6.551, 11.559], [0.146, 2.187, 11.559], [-2.184, 2.187, 12.819], [-0.173, 6.552, 14.35], [0.173, 2.196, 14.35], [-2.177, 4.51, 14.516], [2.176, 4.238, 14.516], [-2.185, 2.189, 15.329], [-0.0, 4.374, 15.681], [-0.0, 0.004, 15.656], [2.185, 2.189, 15.838], [0.07, 6.571, 17.173], [-0.07, 2.178, 17.173], [-2.197, 4.313, 17.215], [2.197, 4.436, 17.215], [-0.0, 4.375, 18.626], [2.185, 2.189, 18.622], [-2.185, 2.189, 18.634], [-0.0, 0.004, 18.678], [0.007, 6.552, 20.086], [2.179, 4.379, 20.086], [-2.18, 4.37, 20.086], [-0.007, 2.198, 20.086], [-0.0, 4.375, 21.538], [2.185, 2.19, 21.494], [-2.185, 2.19, 21.545], [-0.0, 0.004, 21.548]]}}, {"contact_face": "(110)", "contact_strains_percent": [3.6, -2.3], "area_angstrom2": 76.4, "formula": "Al75Ru40Sb30", "electron_barrier_eV": 1.09, "hole_barrier_eV": 0.48, "interface_energy_J_per_m2": 0.72, "k_mesh": [4, 4, 1], "largest_force_eV_per_angstrom": 0.099, "relaxation_settled": true, "thickest_mixed_layer_angstrom": 0.1, "contact_atoms": 82, "contact_atoms_over_3.6_angstrom_from_the_semiconductors": 54, "structure_from_the_learned_potential": {"lattice_angstrom": [[8.74, 0.0, 0.0], [0.0, 8.74, 0.0], [2.166, -2.914, 37.984]], "species": ["Al", "Al", "Al", "Al", "Ru", "Ru", "Ru", "Ru", "Al", "Al", "Ru", "Ru", "Al", "Al", "Al", "Al", "Al", "Al", "Al", "Al", "Ru", "Ru", "Ru", "Ru", "Al", "Al", "Sb", "Sb", "Sb", "Sb", "Al", "Al", "Al", "Al", "Sb", "Sb", "Sb", "Sb", "Al", "Al", "Al", "Al", "Sb", "Sb", "Sb", "Sb", "Al", "Al", "Al", "Al", "Sb", "Sb", "Sb", "Sb", "Al", "Al", "Al", "Al", "Sb", "Sb", "Sb", "Sb", "Al", "Al", "Al", "Al", "Sb", "Sb", "Sb", "Sb", "Al", "Al", "Al", "Al", "Sb", "Sb", "Sb", "Sb", "Al", "Al", "Al", "Al", "Sb", "Sb", "Al", "Ru", "Ru", "Ru", "Ru", "Ru", "Ru", "Al", "Al", "Al", "Al", "Al", "Al", "Ru", "Al", "Al", "Al", "Al", "Ru", "Ru", "Ru", "Al", "Al", "Ru", "Ru", "Ru", "Al", "Ru", "Al", "Ru", "Al", "Ru", "Al", "Ru", "Al", "Ru", "Al", "Ru", "Al", "Ru", "Al", "Ru", "Al", "Ru", "Al", "Ru", "Al", "Ru", "Al", "Ru", "Al", "Ru", "Al", "Ru", "Al", "Ru", "Al", "Ru", "Al", "Ru", "Al"], "cartesian_positions_angstrom": [[6.562, 3.696, -15.072], [2.192, 3.696, -15.072], [2.191, 0.666, -15.071], [6.561, 0.666, -15.071], [4.376, 5.104, -14.966], [0.006, 5.104, -14.961], [4.374, 7.997, -14.965], [0.004, 7.998, -14.962], [2.19, 6.551, -14.927], [6.56, 6.551, -14.927], [0.01, 2.181, -14.854], [4.38, 2.181, -14.858], [0.004, 6.552, -12.923], [4.374, 6.551, -12.926], [4.371, 3.767, -12.934], [0.001, 3.767, -12.93], [4.367, 0.594, -12.934], [-0.003, 0.594, -12.931], [2.184, 2.183, -12.831], [6.554, 2.183, -12.83], [6.558, 4.903, -12.718], [2.188, 4.903, -12.718], [2.183, 8.196, -12.718], [6.553, 8.196, -12.718], [6.57, 6.552, -10.916], [2.203, 6.552, -10.916], [2.183, 0.313, -10.064], [6.552, 0.313, -10.064], [2.179, 4.055, -10.063], [6.548, 4.056, -10.063], [8.737, 0.038, -8.521], [8.733, 4.338, -8.521], [4.367, 0.038, -8.52], [4.363, 4.337, -8.52], [4.371, 6.558, -6.992], [4.371, 2.187, -6.927], [0.001, 6.558, -6.992], [0.001, 2.187, -6.927], [6.555, 2.185, -5.408], [6.555, 6.555, -5.408], [2.185, 2.185, -5.408], [2.185, 6.555, -5.408], [6.555, 4.37, -3.863], [6.555, 0.0, -3.863], [2.185, 4.37, -3.863], [2.185, 0.0, -3.863], [0.0, 0.0, -2.318], [0.0, 4.37, -2.318], [4.37, 0.0, -2.318], [4.37, 4.37, -2.318], [0.0, 2.185, -0.772], [0.0, 6.555, -0.772], [4.37, 2.185, -0.772], [4.37, 6.555, -0.772], [2.185, 6.555, 0.772], [2.185, 2.185, 0.772], [6.555, 6.555, 0.772], [6.555, 2.185, 0.772], [2.185, 0.0, 2.318], [2.185, 4.37, 2.318], [6.555, 0.0, 2.318], [6.555, 4.37, 2.318], [4.37, 4.37, 3.863], [4.37, 0.0, 3.863], [0.0, 4.37, 3.863], [0.0, 0.0, 3.863], [4.37, 6.555, 5.408], [4.37, 2.185, 5.408], [0.0, 6.555, 5.408], [0.0, 2.185, 5.408], [6.554, 2.184, 6.88], [6.554, 6.553, 7.031], [2.184, 2.183, 6.866], [2.184, 6.552, 7.055], [6.551, 0.113, 8.49], [6.551, 4.254, 8.492], [2.186, 4.207, 8.541], [2.183, 0.159, 8.541], [4.531, 0.622, 10.263], [8.563, 0.617, 10.265], [4.528, 3.75, 10.265], [8.562, 3.75, 10.268], [4.184, 6.555, 10.289], [0.207, 6.553, 10.292], [2.175, 2.183, 10.499], [4.232, 2.183, 12.142], [0.118, 2.182, 12.142], [8.711, 8.003, 12.41], [4.38, 8.005, 12.41], [4.381, 5.104, 12.412], [8.712, 5.104, 12.412], [6.546, 0.744, 12.47], [6.547, 3.622, 12.47], [6.547, 6.554, 12.529], [2.178, 6.553, 12.582], [2.176, 0.619, 12.611], [2.176, 3.746, 12.612], [6.546, 2.182, 14.525], [8.735, 3.616, 14.535], [8.735, 0.748, 14.535], [4.358, 0.748, 14.536], [4.357, 3.615, 14.535], [2.176, 2.182, 14.574], [6.546, 5.078, 14.572], [6.546, 8.029, 14.572], [4.38, 6.555, 14.57], [8.712, 6.555, 14.571], [2.176, 7.996, 14.637], [2.176, 5.111, 14.638], [8.727, 8.014, 16.68], [2.175, 6.557, 16.732], [4.364, 8.014, 16.68], [6.546, 6.556, 16.673], [8.723, 2.18, 16.655], [2.175, 0.734, 16.702], [4.368, 2.18, 16.655], [6.545, 0.728, 16.677], [8.727, 5.095, 16.673], [2.175, 3.628, 16.698], [4.364, 5.095, 16.673], [6.545, 3.634, 16.672], [6.544, 8.008, 18.797], [8.73, 6.552, 18.786], [2.174, 8.013, 18.814], [4.358, 6.552, 18.786], [6.544, 2.182, 18.78], [8.727, 0.728, 18.785], [2.174, 2.181, 18.792], [4.36, 0.728, 18.785], [6.544, 5.098, 18.78], [8.727, 3.635, 18.763], [2.174, 5.092, 18.797], [4.36, 3.635, 18.763], [4.36, 8.008, 20.912], [6.542, 6.552, 20.905], [8.727, 8.008, 20.912], [2.172, 6.552, 20.913], [4.358, 2.202, 20.882], [6.543, 0.725, 20.904], [8.726, 2.202, 20.882], [2.173, 0.726, 20.914], [4.358, 5.074, 20.881], [6.542, 3.638, 20.885], [8.726, 5.074, 20.881], [2.172, 3.636, 20.895]]}, "structure_relaxed_in_r2scan": {"lattice_angstrom": [[8.74, 0.0, 0.0], [0.0, 8.74, 0.0], [2.17, -2.915, 37.984]], "species": ["Al", "Al", "Al", "Al", "Ru", "Ru", "Ru", "Ru", "Al", "Al", "Ru", "Ru", "Al", "Al", "Al", "Al", "Al", "Al", "Al", "Al", "Ru", "Ru", "Ru", "Ru", "Al", "Al", "Sb", "Sb", "Sb", "Sb", "Al", "Al", "Al", "Al", "Sb", "Sb", "Sb", "Sb", "Al", "Al", "Al", "Al", "Sb", "Sb", "Sb", "Sb", "Al", "Al", "Al", "Al", "Sb", "Sb", "Sb", "Sb", "Al", "Al", "Al", "Al", "Sb", "Sb", "Sb", "Sb", "Al", "Al", "Al", "Al", "Sb", "Sb", "Sb", "Sb", "Al", "Al", "Al", "Al", "Sb", "Sb", "Sb", "Sb", "Al", "Al", "Al", "Al", "Sb", "Sb", "Al", "Ru", "Ru", "Ru", "Ru", "Ru", "Ru", "Al", "Al", "Al", "Al", "Al", "Al", "Ru", "Al", "Al", "Al", "Al", "Ru", "Ru", "Ru", "Al", "Al", "Ru", "Ru", "Ru", "Al", "Ru", "Al", "Ru", "Al", "Ru", "Al", "Ru", "Al", "Ru", "Al", "Ru", "Al", "Ru", "Al", "Ru", "Al", "Ru", "Al", "Ru", "Al", "Ru", "Al", "Ru", "Al", "Ru", "Al", "Ru", "Al", "Ru", "Al", "Ru", "Al", "Ru", "Al"], "cartesian_positions_angstrom": [[6.56, 3.707, -15.072], [2.189, 3.707, -15.072], [2.189, 0.658, -15.072], [6.559, 0.658, -15.072], [4.374, 5.096, -14.964], [0.004, 5.096, -14.958], [4.374, 8.008, -14.967], [0.004, 8.008, -14.961], [2.188, 6.551, -14.894], [6.559, 6.551, -14.894], [0.005, 2.182, -14.787], [4.375, 2.182, -14.789], [0.004, 6.551, -12.922], [4.374, 6.551, -12.925], [4.374, 3.802, -12.892], [0.004, 3.801, -12.889], [4.373, 0.56, -12.897], [0.003, 0.561, -12.893], [2.186, 2.181, -12.871], [6.56, 2.181, -12.871], [6.559, 4.89, -12.732], [2.19, 4.89, -12.732], [2.19, 8.21, -12.732], [6.558, 8.21, -12.732], [6.557, 6.552, -10.904], [2.189, 6.552, -10.904], [2.185, 0.338, -10.076], [6.554, 0.338, -10.076], [2.184, 4.033, -10.071], [6.553, 4.033, -10.07], [8.739, 0.018, -8.529], [8.738, 4.354, -8.527], [4.369, 0.018, -8.528], [4.368, 4.354, -8.526], [4.37, 6.556, -6.981], [4.37, 2.186, -6.942], [0.0, 6.556, -6.982], [0.0, 2.185, -6.942], [6.555, 2.185, -5.408], [6.555, 6.555, -5.408], [2.185, 2.185, -5.408], [2.185, 6.555, -5.408], [6.555, 4.37, -3.863], [6.555, 0.0, -3.863], [2.185, 4.37, -3.863], [2.185, 0.0, -3.863], [0.0, 0.0, -2.318], [0.0, 4.37, -2.318], [4.37, 0.0, -2.318], [4.37, 4.37, -2.318], [0.0, 2.185, -0.772], [0.0, 6.555, -0.772], [4.37, 2.185, -0.772], [4.37, 6.555, -0.772], [2.185, 6.555, 0.772], [2.185, 2.185, 0.772], [6.555, 6.555, 0.772], [6.555, 2.185, 0.772], [2.185, 0.0, 2.318], [2.185, 4.37, 2.318], [6.555, 0.0, 2.318], [6.555, 4.37, 2.318], [4.37, 4.37, 3.863], [4.37, 0.0, 3.863], [0.0, 4.37, 3.863], [0.0, 0.0, 3.863], [4.37, 6.555, 5.408], [4.37, 2.185, 5.408], [0.0, 6.555, 5.408], [0.0, 2.185, 5.408], [6.555, 2.184, 6.883], [6.555, 6.555, 7.049], [2.185, 2.187, 6.856], [2.184, 6.556, 7.014], [6.551, 0.129, 8.516], [6.551, 4.24, 8.515], [2.182, 4.224, 8.528], [2.182, 0.149, 8.525], [4.5, 0.599, 10.285], [8.598, 0.599, 10.286], [4.503, 3.76, 10.284], [8.595, 3.761, 10.286], [4.33, 6.549, 10.348], [0.028, 6.549, 10.349], [2.178, 2.182, 10.522], [4.2, 2.179, 12.14], [0.153, 2.179, 12.141], [8.702, 8.007, 12.459], [4.392, 8.007, 12.457], [4.393, 5.09, 12.457], [8.701, 5.091, 12.458], [6.547, 0.735, 12.485], [6.547, 3.626, 12.489], [6.547, 6.549, 12.568], [2.178, 6.55, 12.609], [2.177, 0.595, 12.636], [2.177, 3.764, 12.64], [6.546, 2.178, 14.539], [8.732, 3.61, 14.542], [8.732, 0.748, 14.542], [4.36, 0.748, 14.541], [4.36, 3.61, 14.541], [2.176, 2.179, 14.596], [6.546, 5.071, 14.608], [6.546, 8.029, 14.602], [4.382, 6.551, 14.587], [8.71, 6.551, 14.588], [2.176, 7.994, 14.674], [2.176, 5.106, 14.678], [8.731, 8.014, 16.699], [2.175, 6.555, 16.763], [4.36, 8.013, 16.699], [6.546, 6.555, 16.692], [8.722, 2.175, 16.66], [2.175, 0.733, 16.73], [4.369, 2.175, 16.66], [6.546, 0.72, 16.698], [8.732, 5.09, 16.684], [2.175, 3.621, 16.727], [4.36, 5.09, 16.684], [6.546, 3.633, 16.695], [6.544, 8.003, 18.819], [8.732, 6.55, 18.801], [2.174, 8.012, 18.843], [4.357, 6.55, 18.801], [6.544, 2.178, 18.793], [8.729, 0.73, 18.802], [2.174, 2.178, 18.812], [4.36, 0.73, 18.802], [6.544, 5.1, 18.798], [8.729, 3.632, 18.765], [2.174, 5.091, 18.824], [4.36, 3.632, 18.765], [4.361, 8.008, 20.926], [6.544, 6.551, 20.926], [8.727, 8.008, 20.926], [2.174, 6.552, 20.935], [4.36, 2.211, 20.889], [6.544, 0.729, 20.92], [8.728, 2.211, 20.889], [2.174, 0.729, 20.935], [4.359, 5.067, 20.887], [6.544, 3.634, 20.9], [8.728, 5.067, 20.887], [2.174, 3.632, 20.916]]}}, {"contact_face": "(110)", "contact_strains_percent": [3.6, -2.3], "area_angstrom2": 76.4, "formula": "Al77Ru42Sb35", "electron_barrier_eV": 0.99, "hole_barrier_eV": 0.58, "interface_energy_J_per_m2": 0.82, "k_mesh": [4, 2, 1], "largest_force_eV_per_angstrom": 0.072, "relaxation_settled": true, "thickest_mixed_layer_angstrom": 0.0, "contact_atoms": 84, "contact_atoms_over_3.6_angstrom_from_the_semiconductors": 60, "structure_from_the_learned_potential": {"lattice_angstrom": [[4.37, 4.37, 0.0], [-8.74, 8.74, 0.0], [1.139, 2.67, 40.289]], "species": ["Ru", "Ru", "Al", "Al", "Al", "Al", "Al", "Ru", "Al", "Ru", "Ru", "Ru", "Al", "Al", "Al", "Al", "Al", "Al", "Ru", "Ru", "Ru", "Ru", "Ru", "Ru", "Al", "Al", "Al", "Al", "Al", "Sb", "Sb", "Sb", "Al", "Sb", "Sb", "Sb", "Sb", "Al", "Al", "Al", "Al", "Sb", "Sb", "Sb", "Sb", "Al", "Al", "Al", "Al", "Sb", "Sb", "Sb", "Sb", "Al", "Al", "Al", "Al", "Sb", "Sb", "Sb", "Sb", "Al", "Al", "Al", "Al", "Sb", "Sb", "Sb", "Sb", "Al", "Al", "Al", "Al", "Sb", "Sb", "Sb", "Sb", "Al", "Al", "Al", "Al", "Sb", "Sb", "Sb", "Sb", "Al", "Sb", "Sb", "Sb", "Sb", "Al", "Al", "Al", "Al", "Ru", "Ru", "Ru", "Ru", "Ru", "Ru", "Al", "Al", "Al", "Al", "Al", "Al", "Ru", "Ru", "Al", "Ru", "Al", "Ru", "Al", "Al", "Ru", "Ru", "Al", "Al", "Ru", "Al", "Ru", "Al", "Ru", "Al", "Ru", "Al", "Ru", "Al", "Ru", "Al", "Ru", "Al", "Ru", "Al", "Ru", "Al", "Ru", "Al", "Ru", "Al", "Ru", "Al", "Ru", "Al", "Ru", "Al", "Ru", "Al", "Ru", "Al", "Ru", "Al", "Ru", "Al"], "cartesian_positions_angstrom": [[-0.917, 5.408, -16.738], [-3.09, 3.228, -16.726], [-1.276, 7.965, -16.689], [-4.154, 10.874, -16.665], [-6.362, 8.668, -16.662], [-3.465, 5.775, -16.681], [1.642, 5.046, -16.679], [2.011, 2.503, -16.68], [-0.538, 2.862, -16.674], [-0.174, 0.312, -16.672], [-3.81, 8.316, -16.665], [-5.986, 6.127, -16.631], [0.16, 6.507, -14.83], [-2.003, 4.327, -14.777], [0.91, 1.392, -14.744], [3.105, 3.622, -14.728], [-2.702, 9.378, -14.631], [-4.903, 7.255, -14.624], [-5.236, 9.806, -14.512], [-2.383, 6.826, -14.414], [0.498, 4.002, -14.366], [-4.505, 4.634, -14.325], [-1.69, 1.837, -14.32], [-7.394, 7.527, -14.277], [-6.627, 9.184, -12.58], [1.257, 7.438, -12.555], [-0.695, 5.376, -12.546], [2.061, 4.643, -12.484], [-1.368, 7.923, -12.474], [-4.766, 11.255, -12.296], [0.008, 2.358, -12.3], [-3.63, 6.05, -12.197], [-6.418, 6.571, -11.912], [-2.154, 8.85, -10.127], [-2.244, 3.654, -10.027], [-6.514, 8.626, -10.006], [2.163, 5.016, -9.85], [-4.337, 8.729, -8.563], [-8.708, 8.751, -8.517], [-0.033, 8.728, -8.524], [-0.035, 4.349, -8.506], [0.034, 2.181, -6.937], [-0.06, 6.548, -6.953], [-4.335, 6.553, -6.981], [-4.374, 10.914, -6.986], [-2.185, 10.925, -5.408], [2.185, 2.185, -5.408], [-2.185, 2.185, -5.408], [-2.185, 6.555, -5.408], [-6.555, 8.74, -3.863], [2.185, 4.37, -3.863], [-2.185, 4.37, -3.863], [-2.185, 8.74, -3.863], [0.0, 8.74, -2.318], [-4.37, 8.74, -2.318], [0.0, 0.0, -2.318], [0.0, 4.37, -2.318], [-4.37, 6.555, -0.772], [-4.37, 10.925, -0.772], [0.0, 2.185, -0.772], [0.0, 6.555, -0.772], [-2.185, 2.185, 0.772], [-2.185, 6.555, 0.772], [-2.185, 10.925, 0.772], [2.185, 2.185, 0.772], [-2.185, 4.37, 2.318], [-2.185, 8.74, 2.318], [-6.555, 8.74, 2.318], [2.185, 4.37, 2.318], [0.0, 0.0, 3.863], [0.0, 4.37, 3.863], [-4.37, 4.37, 3.863], [-4.37, 8.74, 3.863], [0.0, 2.185, 5.408], [0.0, 6.555, 5.408], [-4.37, 6.555, 5.408], [-4.37, 10.925, 5.408], [-2.215, 10.91, 6.97], [2.211, 2.256, 6.977], [-2.168, 2.184, 6.962], [-2.19, 6.512, 6.985], [-7.171, 8.786, 8.344], [-2.392, 8.688, 8.444], [3.013, 4.453, 8.462], [-2.298, 4.307, 8.551], [-0.208, 8.644, 10.012], [0.235, 5.977, 10.754], [0.949, 2.862, 10.836], [-4.635, 10.78, 10.836], [-4.837, 6.814, 10.871], [-6.982, 8.71, 11.012], [-1.72, 3.526, 11.034], [3.18, 5.113, 11.112], [-2.711, 8.68, 11.132], [-4.201, 12.488, 12.855], [-6.359, 10.291, 12.873], [-0.472, 4.483, 12.893], [1.733, 6.586, 12.893], [-1.172, 9.523, 12.889], [-3.41, 7.327, 13.061], [-3.027, 4.79, 13.193], [-0.874, 7.02, 13.197], [-3.756, 9.902, 13.288], [-5.981, 7.726, 13.286], [2.036, 4.067, 13.311], [-0.13, 1.914, 13.321], [0.25, 8.073, 15.192], [-1.937, 5.894, 15.206], [-5.231, 11.36, 15.201], [-2.682, 11.001, 15.223], [-7.414, 9.18, 15.207], [-4.867, 8.817, 15.229], [-1.586, 3.358, 15.206], [0.599, 5.543, 15.208], [3.15, 5.171, 15.246], [0.959, 2.991, 15.249], [-4.5, 6.244, 15.217], [-2.294, 8.452, 15.217], [-1.219, 9.538, 17.312], [-5.952, 7.719, 17.332], [1.694, 6.629, 17.319], [-3.041, 4.805, 17.303], [-4.128, 12.448, 17.321], [-0.128, 1.889, 17.343], [-3.403, 7.353, 17.312], [-3.771, 9.901, 17.332], [-0.49, 4.441, 17.322], [-0.854, 6.991, 17.304], [-6.317, 10.267, 17.323], [2.061, 4.078, 17.342], [0.236, 8.083, 19.399], [-4.498, 6.264, 19.406], [3.154, 5.166, 19.422], [-1.583, 3.347, 19.412], [-2.677, 10.996, 19.423], [-7.409, 9.173, 19.421], [-1.948, 5.896, 19.399], [-2.316, 8.446, 19.405], [0.969, 2.981, 19.422], [0.601, 5.532, 19.412], [-4.863, 8.812, 19.422], [-5.224, 11.358, 19.422], [1.695, 6.621, 21.502], [-3.041, 4.804, 21.473], [-4.129, 12.448, 21.521], [-0.126, 1.886, 21.506], [-1.227, 9.541, 21.495], [-5.953, 7.722, 21.526], [-0.487, 4.434, 21.509], [-0.861, 6.985, 21.469], [-6.314, 10.264, 21.527], [2.062, 4.074, 21.508], [-3.412, 7.357, 21.502], [-3.774, 9.9, 21.526]]}, "structure_relaxed_in_r2scan": {"lattice_angstrom": [[4.37, 4.37, 0.0], [-8.74, 8.74, 0.0], [1.14, 2.666, 40.287]], "species": ["Ru", "Ru", "Al", "Al", "Al", "Al", "Al", "Ru", "Al", "Ru", "Ru", "Ru", "Al", "Al", "Al", "Al", "Al", "Al", "Ru", "Ru", "Ru", "Ru", "Ru", "Ru", "Al", "Al", "Al", "Al", "Al", "Sb", "Sb", "Sb", "Al", "Sb", "Sb", "Sb", "Sb", "Al", "Al", "Al", "Al", "Sb", "Sb", "Sb", "Sb", "Al", "Al", "Al", "Al", "Sb", "Sb", "Sb", "Sb", "Al", "Al", "Al", "Al", "Sb", "Sb", "Sb", "Sb", "Al", "Al", "Al", "Al", "Sb", "Sb", "Sb", "Sb", "Al", "Al", "Al", "Al", "Sb", "Sb", "Sb", "Sb", "Al", "Al", "Al", "Al", "Sb", "Sb", "Sb", "Sb", "Al", "Sb", "Sb", "Sb", "Sb", "Al", "Al", "Al", "Al", "Ru", "Ru", "Ru", "Ru", "Ru", "Ru", "Al", "Al", "Al", "Al", "Al", "Al", "Ru", "Ru", "Al", "Ru", "Al", "Ru", "Al", "Al", "Ru", "Ru", "Al", "Al", "Ru", "Al", "Ru", "Al", "Ru", "Al", "Ru", "Al", "Ru", "Al", "Ru", "Al", "Ru", "Al", "Ru", "Al", "Ru", "Al", "Ru", "Al", "Ru", "Al", "Ru", "Al", "Ru", "Al", "Ru", "Al", "Ru", "Al", "Ru", "Al", "Ru", "Al", "Ru", "Al"], "cartesian_positions_angstrom": [[-0.923, 5.411, -16.732], [-3.098, 3.241, -16.724], [-1.284, 7.961, -16.684], [-4.147, 10.877, -16.646], [-6.362, 8.664, -16.635], [-3.457, 5.79, -16.679], [1.635, 5.048, -16.652], [2.016, 2.505, -16.67], [-0.539, 2.865, -16.656], [-0.178, 0.312, -16.663], [-3.81, 8.326, -16.68], [-5.972, 6.114, -16.625], [0.151, 6.522, -14.845], [-2.016, 4.334, -14.783], [0.914, 1.386, -14.744], [3.1, 3.629, -14.718], [-2.697, 9.365, -14.654], [-4.891, 7.27, -14.65], [-5.231, 9.804, -14.49], [-2.372, 6.831, -14.395], [0.468, 4.011, -14.341], [-4.51, 4.659, -14.288], [-1.714, 1.849, -14.322], [-7.376, 7.507, -14.258], [-6.621, 9.178, -12.569], [1.25, 7.418, -12.538], [-0.719, 5.377, -12.523], [2.041, 4.646, -12.485], [-1.376, 7.932, -12.454], [-4.743, 11.248, -12.271], [0.013, 2.331, -12.3], [-3.598, 6.065, -12.154], [-6.385, 6.54, -11.984], [-2.158, 8.876, -10.12], [-2.22, 3.627, -10.011], [-6.512, 8.599, -10.005], [2.145, 4.998, -9.839], [-4.334, 8.733, -8.562], [-8.707, 8.732, -8.52], [-0.022, 8.738, -8.536], [-0.046, 4.35, -8.484], [0.029, 2.168, -6.937], [-0.06, 6.557, -6.95], [-4.336, 6.555, -6.98], [-4.374, 10.908, -6.977], [-2.185, 10.925, -5.408], [2.185, 2.185, -5.408], [-2.185, 2.185, -5.408], [-2.185, 6.555, -5.408], [-6.555, 8.74, -3.863], [2.185, 4.37, -3.863], [-2.185, 4.37, -3.863], [-2.185, 8.74, -3.863], [0.0, 8.74, -2.318], [-4.37, 8.74, -2.318], [0.0, 0.0, -2.318], [0.0, 4.37, -2.318], [-4.37, 6.555, -0.772], [-4.37, 10.925, -0.772], [0.0, 2.185, -0.772], [0.0, 6.555, -0.772], [-2.185, 2.185, 0.772], [-2.185, 6.555, 0.772], [-2.185, 10.925, 0.772], [2.185, 2.185, 0.772], [-2.185, 4.37, 2.318], [-2.185, 8.74, 2.318], [-6.555, 8.74, 2.318], [2.185, 4.37, 2.318], [0.0, 0.0, 3.863], [0.0, 4.37, 3.863], [-4.37, 4.37, 3.863], [-4.37, 8.74, 3.863], [0.0, 2.185, 5.408], [0.0, 6.555, 5.408], [-4.37, 6.555, 5.408], [-4.37, 10.925, 5.408], [-2.205, 10.908, 6.964], [2.21, 2.267, 6.976], [-2.177, 2.198, 6.952], [-2.187, 6.512, 6.985], [-7.171, 8.792, 8.341], [-2.472, 8.692, 8.412], [3.032, 4.468, 8.408], [-2.315, 4.311, 8.558], [-0.265, 8.666, 9.968], [0.202, 5.989, 10.778], [0.958, 2.914, 10.865], [-4.63, 10.747, 10.86], [-4.84, 6.803, 10.829], [-6.998, 8.719, 11.033], [-1.725, 3.522, 11.037], [3.163, 5.063, 11.072], [-2.742, 8.687, 11.107], [-4.222, 12.508, 12.856], [-6.374, 10.287, 12.893], [-0.486, 4.488, 12.892], [1.734, 6.58, 12.884], [-1.151, 9.506, 12.842], [-3.393, 7.304, 13.026], [-3.016, 4.773, 13.234], [-0.872, 7.014, 13.249], [-3.752, 9.891, 13.296], [-5.98, 7.718, 13.284], [2.026, 4.064, 13.336], [-0.135, 1.913, 13.346], [0.265, 8.063, 15.197], [-1.942, 5.89, 15.224], [-5.224, 11.355, 15.198], [-2.672, 10.99, 15.216], [-7.419, 9.17, 15.195], [-4.864, 8.803, 15.225], [-1.575, 3.357, 15.222], [0.591, 5.529, 15.227], [3.139, 5.17, 15.253], [0.961, 2.983, 15.255], [-4.492, 6.237, 15.197], [-2.292, 8.438, 15.189], [-1.22, 9.531, 17.307], [-5.949, 7.711, 17.328], [1.691, 6.628, 17.331], [-3.04, 4.802, 17.31], [-4.12, 12.436, 17.32], [-0.128, 1.878, 17.34], [-3.403, 7.351, 17.317], [-3.767, 9.894, 17.324], [-0.492, 4.436, 17.34], [-0.854, 6.986, 17.305], [-6.313, 10.258, 17.321], [2.065, 4.074, 17.342], [0.233, 8.081, 19.401], [-4.5, 6.262, 19.4], [3.152, 5.163, 19.423], [-1.586, 3.344, 19.425], [-2.679, 10.994, 19.426], [-7.41, 9.173, 19.427], [-1.948, 5.894, 19.404], [-2.317, 8.446, 19.399], [0.967, 2.979, 19.424], [0.602, 5.53, 19.425], [-4.866, 8.812, 19.422], [-5.226, 11.356, 19.425], [1.699, 6.618, 21.512], [-3.042, 4.798, 21.483], [-4.129, 12.444, 21.523], [-0.124, 1.882, 21.515], [-1.226, 9.54, 21.485], [-5.947, 7.725, 21.528], [-0.486, 4.43, 21.52], [-0.855, 6.984, 21.476], [-6.314, 10.268, 21.533], [2.065, 4.072, 21.521], [-3.406, 7.353, 21.49], [-3.777, 9.895, 21.53]]}}, {"contact_face": "(100)", "contact_strains_percent": [-2.3, -2.3], "area_angstrom2": 76.4, "formula": "Al77Ru36Sb32", "electron_barrier_eV": 1.07, "hole_barrier_eV": 0.5, "interface_energy_J_per_m2": 0.84, "k_mesh": [4, 4, 1], "largest_force_eV_per_angstrom": 0.054, "relaxation_settled": true, "thickest_mixed_layer_angstrom": 0.0, "contact_atoms": 79, "contact_atoms_over_3.6_angstrom_from_the_semiconductors": 52, "structure_from_the_learned_potential": {"lattice_angstrom": [[8.74, 0.0, 0.0], [0.0, 8.74, 0.0], [-1.816, -3.265, 38.941]], "species": ["Al", "Al", "Al", "Al", "Al", "Al", "Al", "Al", "Al", "Ru", "Ru", "Ru", "Ru", "Ru", "Ru", "Ru", "Ru", "Ru", "Al", "Al", "Al", "Al", "Al", "Al", "Al", "Al", "Al", "Al", "Al", "Sb", "Sb", "Sb", "Sb", "Al", "Al", "Al", "Al", "Sb", "Sb", "Sb", "Sb", "Al", "Al", "Al", "Al", "Sb", "Sb", "Sb", "Sb", "Al", "Al", "Al", "Al", "Sb", "Sb", "Sb", "Sb", "Al", "Al", "Al", "Al", "Sb", "Sb", "Sb", "Sb", "Al", "Al", "Al", "Al", "Sb", "Sb", "Sb", "Sb", "Al", "Al", "Al", "Al", "Sb", "Sb", "Sb", "Sb", "Al", "Al", "Al", "Al", "Sb", "Sb", "Sb", "Sb", "Al", "Al", "Al", "Al", "Al", "Al", "Al", "Al", "Al", "Al", "Al", "Ru", "Ru", "Ru", "Ru", "Ru", "Ru", "Ru", "Ru", "Ru", "Al", "Al", "Al", "Al", "Al", "Al", "Al", "Al", "Al", "Ru", "Ru", "Ru", "Ru", "Ru", "Ru", "Ru", "Ru", "Ru", "Al", "Al", "Al", "Al", "Al", "Al", "Al", "Al", "Al", "Ru", "Ru", "Ru", "Ru", "Ru", "Ru", "Ru", "Ru", "Ru"], "cartesian_positions_angstrom": [[4.378, 6.192, -15.745], [7.312, 6.19, -15.708], [1.442, 6.19, -15.709], [4.378, 3.217, -15.668], [7.308, 3.23, -15.655], [1.445, 3.231, -15.656], [4.378, 0.374, -15.642], [7.308, 0.359, -15.627], [1.447, 0.359, -15.628], [5.837, 4.732, -14.245], [2.915, 4.732, -14.246], [5.846, 7.609, -14.175], [2.906, 7.609, -14.176], [0.005, 4.742, -14.14], [0.006, 7.594, -14.041], [0.005, 1.79, -14.026], [5.854, 1.811, -13.974], [2.897, 1.811, -13.976], [4.376, 6.162, -12.883], [4.376, 3.389, -12.835], [4.376, 0.246, -12.79], [7.315, 3.362, -12.732], [1.436, 3.362, -12.734], [7.233, 6.136, -12.676], [1.521, 6.135, -12.678], [7.287, 0.265, -12.646], [1.465, 0.265, -12.649], [3.032, 2.044, -10.979], [5.714, 2.041, -10.98], [6.664, 4.527, -10.158], [2.075, 4.526, -10.159], [2.103, 8.5, -9.972], [6.638, 8.496, -9.972], [4.369, 4.391, -8.652], [4.369, 8.666, -8.525], [-0.001, 4.402, -8.474], [-0.001, 0.064, -8.387], [4.371, 6.502, -6.959], [4.372, 2.192, -7.038], [0.001, 6.574, -6.916], [0.001, 2.25, -6.907], [6.555, 2.185, -5.408], [6.555, 6.555, -5.408], [2.185, 2.185, -5.408], [2.185, 6.555, -5.408], [6.555, 4.37, -3.863], [6.555, 0.0, -3.863], [2.185, 4.37, -3.863], [2.185, 0.0, -3.863], [0.0, 0.0, -2.318], [0.0, 4.37, -2.318], [4.37, 0.0, -2.318], [4.37, 4.37, -2.318], [0.0, 2.185, -0.772], [0.0, 6.555, -0.772], [4.37, 2.185, -0.772], [4.37, 6.555, -0.772], [2.185, 6.555, 0.772], [2.185, 2.185, 0.772], [6.555, 6.555, 0.772], [6.555, 2.185, 0.772], [2.185, 0.0, 2.318], [2.185, 4.37, 2.318], [6.555, 0.0, 2.318], [6.555, 4.37, 2.318], [4.37, 4.37, 3.863], [4.37, 0.0, 3.863], [0.0, 4.37, 3.863], [0.0, 0.0, 3.863], [4.37, 6.555, 5.408], [4.37, 2.185, 5.408], [0.0, 6.555, 5.408], [0.0, 2.185, 5.408], [6.545, 2.13, 6.956], [6.545, 6.609, 6.956], [2.194, 2.17, 6.94], [2.194, 6.566, 6.938], [6.488, 4.368, 8.404], [2.174, 4.369, 8.441], [2.245, -0.002, 8.507], [6.547, -0.001, 8.62], [8.668, 4.372, 9.894], [4.35, 4.368, 9.994], [0.085, 0.0, 10.084], [4.342, 8.736, 10.22], [0.244, 2.285, 11.502], [0.236, 6.459, 11.504], [4.21, 2.302, 11.697], [4.211, 6.431, 11.698], [6.701, 1.34, 12.514], [6.698, 7.403, 12.519], [8.476, 5.825, 14.18], [8.473, 2.91, 14.18], [2.606, 2.856, 14.206], [2.607, 5.879, 14.209], [5.376, 5.797, 14.265], [5.377, 2.935, 14.266], [8.489, -0.004, 14.319], [5.348, -0.004, 14.369], [2.576, 8.736, 14.415], [6.926, 7.257, 15.512], [6.927, 1.474, 15.512], [6.947, 4.366, 15.562], [1.145, 4.366, 15.578], [3.995, 4.365, 15.676], [1.128, 7.266, 15.707], [1.128, 1.467, 15.706], [4.004, 7.273, 15.78], [4.004, 1.458, 15.78], [8.381, 5.804, 17.162], [8.381, 2.927, 17.163], [8.366, 8.737, 17.174], [5.506, 5.804, 17.19], [5.506, 2.928, 17.191], [5.52, 8.737, 17.201], [2.548, 5.801, 17.244], [2.547, 2.931, 17.244], [2.544, 8.737, 17.278], [1.089, 7.274, 18.725], [1.092, 4.366, 18.716], [1.088, 1.458, 18.725], [6.94, 7.275, 18.688], [6.941, 4.365, 18.7], [6.94, 1.457, 18.69], [4.029, 7.275, 18.735], [4.027, 4.366, 18.725], [4.03, 1.458, 18.734], [2.559, 8.725, 20.238], [2.56, 5.83, 20.238], [2.56, 2.913, 20.241], [8.38, 8.726, 20.237], [8.382, 5.828, 20.238], [8.381, 2.912, 20.245], [5.487, 8.726, 20.232], [5.486, 5.828, 20.233], [5.486, 2.913, 20.24], [1.1, 7.273, 21.786], [1.099, 4.383, 21.751], [1.1, 1.44, 21.743], [6.931, 7.272, 21.775], [6.931, 4.38, 21.762], [6.93, 1.443, 21.751], [4.024, 7.273, 21.785], [4.024, 4.383, 21.752], [4.024, 1.44, 21.742]]}, "structure_relaxed_in_r2scan": {"lattice_angstrom": [[8.74, 0.0, 0.0], [0.0, 8.74, 0.0], [-1.804, -3.238, 39.052]], "species": ["Al", "Al", "Al", "Al", "Al", "Al", "Al", "Al", "Al", "Ru", "Ru", "Ru", "Ru", "Ru", "Ru", "Ru", "Ru", "Ru", "Al", "Al", "Al", "Al", "Al", "Al", "Al", "Al", "Al", "Al", "Al", "Sb", "Sb", "Sb", "Sb", "Al", "Al", "Al", "Al", "Sb", "Sb", "Sb", "Sb", "Al", "Al", "Al", "Al", "Sb", "Sb", "Sb", "Sb", "Al", "Al", "Al", "Al", "Sb", "Sb", "Sb", "Sb", "Al", "Al", "Al", "Al", "Sb", "Sb", "Sb", "Sb", "Al", "Al", "Al", "Al", "Sb", "Sb", "Sb", "Sb", "Al", "Al", "Al", "Al", "Sb", "Sb", "Sb", "Sb", "Al", "Al", "Al", "Al", "Sb", "Sb", "Sb", "Sb", "Al", "Al", "Al", "Al", "Al", "Al", "Al", "Al", "Al", "Al", "Al", "Ru", "Ru", "Ru", "Ru", "Ru", "Ru", "Ru", "Ru", "Ru", "Al", "Al", "Al", "Al", "Al", "Al", "Al", "Al", "Al", "Ru", "Ru", "Ru", "Ru", "Ru", "Ru", "Ru", "Ru", "Ru", "Al", "Al", "Al", "Al", "Al", "Al", "Al", "Al", "Al", "Ru", "Ru", "Ru", "Ru", "Ru", "Ru", "Ru", "Ru", "Ru"], "cartesian_positions_angstrom": [[4.379, 6.178, -15.768], [7.318, 6.173, -15.727], [1.432, 6.173, -15.728], [4.378, 3.18, -15.687], [7.311, 3.196, -15.673], [1.439, 3.197, -15.676], [4.379, 0.356, -15.65], [7.305, 0.335, -15.641], [1.445, 0.336, -15.643], [5.839, 4.709, -14.29], [2.912, 4.709, -14.289], [5.857, 7.586, -14.188], [2.896, 7.587, -14.197], [0.005, 4.709, -14.181], [0.005, 7.583, -14.059], [0.005, 1.754, -14.057], [5.858, 1.785, -14.015], [2.892, 1.786, -14.016], [4.375, 6.14, -12.919], [4.374, 3.368, -12.88], [4.375, 0.231, -12.835], [7.327, 3.332, -12.766], [1.424, 3.333, -12.766], [7.248, 6.094, -12.714], [1.504, 6.095, -12.718], [7.28, 0.246, -12.644], [1.472, 0.247, -12.648], [3.022, 2.068, -10.996], [5.727, 2.066, -10.994], [6.666, 4.583, -10.171], [2.08, 4.584, -10.17], [2.106, 8.518, -9.955], [6.641, 8.517, -9.952], [4.372, 4.421, -8.651], [4.372, 8.687, -8.501], [0.002, 4.416, -8.481], [0.003, 0.098, -8.363], [4.37, 6.516, -6.95], [4.37, 2.212, -7.033], [0.0, 6.588, -6.922], [0.001, 2.276, -6.897], [6.555, 2.185, -5.408], [6.555, 6.555, -5.408], [2.185, 2.185, -5.408], [2.185, 6.555, -5.408], [6.555, 4.37, -3.863], [6.555, 0.0, -3.863], [2.185, 4.37, -3.863], [2.185, 0.0, -3.863], [0.0, 0.0, -2.318], [0.0, 4.37, -2.318], [4.37, 0.0, -2.318], [4.37, 4.37, -2.318], [0.0, 2.185, -0.772], [0.0, 6.555, -0.772], [4.37, 2.185, -0.772], [4.37, 6.555, -0.772], [2.185, 6.555, 0.772], [2.185, 2.185, 0.772], [6.555, 6.555, 0.772], [6.555, 2.185, 0.772], [2.185, 0.0, 2.318], [2.185, 4.37, 2.318], [6.555, 0.0, 2.318], [6.555, 4.37, 2.318], [4.37, 4.37, 3.863], [4.37, 0.0, 3.863], [0.0, 4.37, 3.863], [0.0, 0.0, 3.863], [4.37, 6.555, 5.408], [4.37, 2.185, 5.408], [0.0, 6.555, 5.408], [0.0, 2.185, 5.408], [6.542, 2.137, 6.955], [6.542, 6.604, 6.954], [2.191, 2.178, 6.934], [2.192, 6.564, 6.934], [6.461, 4.371, 8.397], [2.153, 4.372, 8.439], [2.226, 0.002, 8.483], [6.524, -0.0, 8.606], [8.636, 4.373, 9.867], [4.33, 4.37, 9.991], [0.066, 0.002, 10.045], [4.305, 8.741, 10.202], [0.211, 2.28, 11.473], [0.218, 6.466, 11.475], [4.157, 2.304, 11.693], [4.151, 6.436, 11.694], [6.672, 1.348, 12.525], [6.669, 7.388, 12.513], [8.487, 5.834, 14.162], [8.487, 2.907, 14.157], [2.637, 2.874, 14.224], [2.638, 5.868, 14.227], [5.398, 5.79, 14.287], [5.398, 2.952, 14.28], [8.505, -0.007, 14.345], [5.357, -0.006, 14.394], [2.594, 8.732, 14.432], [6.946, 7.258, 15.537], [6.945, 1.479, 15.518], [6.976, 4.369, 15.573], [1.151, 4.367, 15.563], [4.023, 4.367, 15.698], [1.145, 7.258, 15.706], [1.144, 1.477, 15.702], [4.024, 7.272, 15.805], [4.022, 1.464, 15.8], [8.399, 5.802, 17.153], [8.398, 2.931, 17.148], [8.377, 8.742, 17.16], [5.53, 5.8, 17.19], [5.531, 2.932, 17.185], [5.547, 8.743, 17.201], [2.554, 5.791, 17.237], [2.554, 2.942, 17.233], [2.55, 8.739, 17.275], [1.093, 7.274, 18.742], [1.102, 4.366, 18.746], [1.094, 1.462, 18.744], [6.958, 7.277, 18.712], [6.96, 4.365, 18.731], [6.96, 1.464, 18.714], [4.048, 7.274, 18.75], [4.041, 4.365, 18.753], [4.046, 1.464, 18.753], [2.572, 8.731, 20.272], [2.572, 5.836, 20.272], [2.572, 2.908, 20.292], [8.399, 8.732, 20.279], [8.399, 5.831, 20.278], [8.402, 2.914, 20.293], [5.494, 8.732, 20.266], [5.493, 5.831, 20.267], [5.491, 2.913, 20.281], [1.111, 7.273, 21.846], [1.112, 4.396, 21.815], [1.108, 1.437, 21.81], [6.942, 7.271, 21.826], [6.942, 4.389, 21.814], [6.942, 1.444, 21.805], [4.037, 7.274, 21.842], [4.038, 4.398, 21.814], [4.042, 1.436, 21.806]]}}], "notes_on_the_results": {"notes": ["the search could add or remove atoms at the chemical potentials given, as if from a reservoir, and the interface energy includes what that gained; had the two crystals been their only source, with pure elements left over, the same cells would give 0.86 J/m², or less if those elements reacted in turn"]}, "run_times": ["structure search with the learned potential PET-MAD, 4 runs (68 to 154 atoms): 460 to 933 s each on 16 vCPUs (AMD EPYC).", "r²SCAN relaxation in our DFT code, 4 runs (68 to 154 atoms): 72 to 215 s each on 16 vCPUs (AMD EPYC, Intel Xeon).", "r²SCAN single point in our DFT code (68 atoms): 195 s on 16 vCPUs (AMD EPYC).", "r²SCAN single point in our DFT code, 3 runs (145 to 154 atoms): 108 to 196 s each on 16 vCPUs (AMD EPYC)."]}